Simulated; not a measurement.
{"material": "Pnma TiSi(001) on Fm-3m Rh(100)", "family": "joints between two conductors", "design": {"substrate": "Rh", "film": "TiSi", "fit": 1}, "method": "One abrupt interface between two stoichiometric slabs in vacuum, at 0 K, with the film strained to the substrate. Indices are on the axes of each space group's standard setting. Each crystal was relaxed beforehand in r²SCAN+rVV10 in VASP. The learned potential PET-MAD ranked its faces and endings, and with D3 chose the arrangement, and but for magnetic metals and some other magnets set the film's thinning and inner displacements and each slab's far face, which DFT holds as they are. r²SCAN+rVV10 in our DFT code (PAW, 480 eV, dipole correction) relaxed up to 6 Å on each side of the interface, and the same atoms of each slab alone, for up to three pairs of endings. The values are those of the pair with the highest work of separation less the cost of its two cuts, which is the potential's less what the bare slabs gain in DFT.", "check_against_measurements": {"summary": "The works were compared with published values for 30 pairs. The 6 pairs of solid elements, whose values rest on estimated surface energies, were 0.27 J/m² off (root mean square), but the 24 of a metal on a carbide, nitride or boride, mostly measured as liquid drops and then raised by 28% (the median by which the solid metals' calculated surface energies exceed their liquids' measured surface tensions), were 1.3 J/m² too high on average, and their differences hardly beat predicting none (1.15 against 1.26 J/m²). The work functions of 41 faces, nearly all of elements, were 0.31 eV off, and 0.11 eV too low on average. Works between other compounds, and the distance, are unchecked. About a fifth of the library was added after this comparison: most of its magnets, ordered alloys and semimetals, every crystal of over 24 atoms, and those with Pr, Nd or a noble gas.", "properties": {"work of separation": {"bar": "missed, with an error in a change of 1.18 J/m², against a bar of 0.45 and 1.44 for predicting no change", "least_change_taken_as_resolved": "1.45 J/m²"}, "contact potential": {"bar": "missed, with an error in a change of 0.41 eV, against a bar of 0.30 and 0.82 for predicting no change", "least_change_taken_as_resolved": "0.45 eV"}}}, "warnings": ["Nothing tests how far the two crystals would react in time, or whether this interface could be grown. Other faces, endings or oxygen contents can give very different values."], "substrate": {"formula": "Rh", "space_group": "Fm-3m", "lattice_lengths_A": [3.795, 3.795, 3.795], "face": "(100)", "cells_in_the_ending": 1, "outer_planes_before_relaxing": "Rh, Rh at 1.9 Å", "bare_work_function_eV": 5.18}, "film": {"formula": "TiSi", "space_group": "Pnma", "lattice_lengths_A": [6.5, 3.627, 4.988], "face": "(001)", "cells_in_the_ending": 1, "outer_planes_before_relaxing": "TiSi, TiSi at 1.2 Å, TiSi at 2.5 Å", "on_the_relaxed_bare_face": "each element's outermost atom lies at a depth of 0.0 Å for Si and 0.1 Å for Ti", "note": "The lattice lengths are the unstrained crystal's, and the bare levels the strained film's.", "bare_work_function_eV": 3.98}, "fit": "3 cells of TiSi(001) on 10 of Rh(100), with [110] along [010], in 72.0 Å² and 130 atoms; the film is strained by +2.8% and −0.9% in the plane and −0.3% along its normal", "values": {"work_of_separation_J_per_m2": 4.65, "shortest_distance_across_A": 2.26, "contact_potential_eV": -1.2}, "standard_errors": {}, "definitions": {"work_of_separation_J_per_m2": "The energy to part the interface into two relaxed slabs, with the film still strained.", "shortest_distance_across_A": "The shortest distance between an atom of the substrate and one of the film.", "contact_potential_eV": "The film's work function less the substrate's, on the bare faces that join."}, "search": ["the learned potential PET-MAD, with D3's dispersion, relaxed 32 placings, and has a work of separation of 4.97 J/m² for this one", "TiSi ends, before relaxing and in one cell of its face, in TiSi, TiSi at 1.2 Å, TiSi at 2.5 Å"], "other_endings": [], "bonding": "shortest distance across 2.26 Å (Ti–Rh, the film's atom first); contacts within 1.17 times their covalent radii and 0.7 Å of both atoms' shortest: Ti–Rh 22.2 per nm² at 2.26–3.12 Å, Si–Rh 20.8 per nm² at 2.27–2.79 Å", "structure": {"cell_A": [[-5.366, 5.366, 0.0], [-8.049, -5.366, 0.0], [0.0, 0.0, 38.4]], "symbols": "Rh Rh Rh Rh Rh Rh Rh Rh Rh Rh Rh Rh Rh Rh Rh Rh Rh Rh Rh Rh Rh Rh Rh Rh Rh Rh Rh Rh Rh Rh Rh Rh Rh Rh Rh Rh Rh Rh Rh Rh Rh Rh Rh Rh Rh Rh Rh Rh Rh Rh Rh Rh Rh Rh Rh Rh Rh Rh Rh Rh Rh Rh Rh Rh Rh Rh Rh Rh Rh Rh Ti Si Si Ti Ti Si Si Ti Ti Si Si Ti Ti Si Si Ti Ti Si Si Ti Ti Si Si Ti Ti Si Si Ti Ti Si Si Ti Ti Si Si Ti Ti Si Si Ti Ti Si Si Ti Ti Si Si Ti Ti Si Si Ti Ti Si Si Ti Ti Si Si Ti", "substrate_atoms": 70, "positions_from_the_learned_potential_A": [[-8.04, 2.68, 7.29], [-9.39, 1.34, 9.1], [-10.73, -0.0, 11.0], [-9.39, 1.34, 12.89], [-10.72, -0.0, 14.81], [-9.35, 1.39, 16.65], [-10.69, -0.07, 18.32], [-5.36, -0.0, 7.29], [-6.71, -1.34, 9.1], [-8.05, -2.68, 11.0], [-6.71, -1.34, 12.89], [-8.03, -2.69, 14.76], [-6.68, -1.35, 16.69], [-8.03, -2.65, 19.03], [-5.36, 2.68, 7.29], [-6.71, 1.34, 9.1], [-8.05, -0.0, 11.0], [-6.71, 1.34, 12.89], [-8.04, 0.01, 14.77], [-6.73, 1.36, 16.69], [-8.02, -0.02, 18.63], [-13.41, -0.0, 7.29], [-6.71, 4.02, 9.1], [-8.05, 2.68, 11.0], [-6.71, 4.02, 12.89], [-8.06, 2.7, 14.78], [-6.69, 4.03, 16.65], [-7.95, 2.8, 18.65], [-2.68, -0.0, 7.29], [-4.02, -1.34, 9.1], [-5.37, -2.68, 11.0], [-4.02, -1.34, 12.89], [-5.36, -2.7, 14.79], [-4.06, -1.34, 16.68], [-5.42, -2.73, 18.67], [-10.73, -2.69, 7.29], [-4.02, 1.34, 9.1], [-5.37, -0.0, 11.0], [-4.02, 1.34, 12.89], [-5.38, -0.02, 14.77], [-4.15, 1.33, 16.63], [-5.43, 0.07, 18.7], [-10.73, -0.0, 7.29], [-4.02, 4.02, 9.1], [-5.37, 2.68, 11.0], [-12.07, -1.34, 12.89], [-5.39, 2.68, 14.76], [-4.12, 4.03, 16.65], [-5.37, 2.72, 18.75], [-8.04, -2.69, 7.29], [-1.34, 1.34, 9.1], [-2.68, -0.0, 11.0], [-1.34, 1.34, 12.89], [-2.69, 0.01, 14.79], [-9.31, -4.05, 16.65], [-2.76, 0.04, 18.41], [-8.04, -0.0, 7.29], [-9.39, -1.34, 9.1], [-10.73, -2.68, 11.0], [-9.39, -1.34, 12.89], [-10.73, -2.68, 14.8], [-9.23, -1.36, 16.62], [-2.67, 2.66, 18.27], [-5.36, -2.69, 7.29], [-6.71, -4.03, 9.1], [-13.41, -0.0, 11.0], [-6.71, -4.02, 12.89], [-13.41, 0.0, 14.75], [-6.77, -4.01, 16.69], [-0.1, 0.01, 18.87], [-7.86, -0.64, 31.01], [-6.68, -2.88, 31.11], [-9.89, -1.98, 30.18], [-11.21, 0.33, 29.97], [-7.6, -2.63, 28.67], [-8.9, -0.34, 28.64], [-12.02, 0.55, 27.57], [-10.72, -1.74, 27.53], [-8.05, -0.59, 26.23], [-6.75, -2.88, 26.16], [-9.88, -1.99, 25.11], [-11.18, 0.3, 25.06], [-7.57, -2.53, 23.76], [-8.93, -0.34, 23.71], [-12.13, 0.63, 22.74], [-10.79, -1.7, 22.51], [-8.08, -0.56, 21.35], [-6.57, -2.55, 20.95], [-9.95, -1.67, 20.11], [-11.5, 0.45, 20.36], [-8.75, -4.22, 31.01], [-4.89, 4.28, 31.11], [-2.74, -0.19, 30.18], [-4.06, 2.12, 29.97], [-5.81, 4.52, 28.67], [-1.75, 1.45, 28.64], [-4.86, 2.34, 27.57], [-3.57, 0.05, 27.53], [-8.95, -4.16, 26.23], [-4.96, 4.27, 26.16], [-2.72, -0.2, 25.11], [-4.02, 2.08, 25.03], [-5.83, 4.46, 23.7], [-1.68, 1.47, 23.69], [-4.87, 2.26, 22.61], [-3.45, 0.04, 22.61], [-8.81, -3.75, 21.27], [-5.08, 3.96, 20.83], [-1.94, -0.44, 20.48], [-3.65, 1.66, 20.25], [-6.96, 2.93, 31.01], [-5.79, 0.7, 31.11], [-9.0, 1.6, 30.18], [-4.95, -1.46, 29.97], [-6.71, 0.95, 28.67], [-8.01, 3.24, 28.64], [-5.76, -1.24, 27.57], [-9.83, 1.84, 27.53], [-7.16, 2.99, 26.23], [-5.86, 0.7, 26.16], [-8.99, 1.59, 25.11], [-4.89, -1.49, 25.07], [-6.7, 0.89, 23.75], [-7.99, 3.19, 23.69], [-5.66, -1.24, 22.67], [-9.83, 1.79, 22.55], [-7.22, 2.55, 21.28], [-5.77, 0.52, 21.05], [-9.18, 1.4, 20.01], [-4.25, -1.41, 20.32]], "relaxed_positions_A": [[-8.04, 2.68, 7.29], [-9.39, 1.34, 9.1], [-10.73, -0.0, 11.0], [-9.39, 1.34, 12.89], [-10.72, -0.0, 14.81], [-9.36, 1.37, 16.65], [-10.7, -0.06, 18.35], [-5.36, -0.0, 7.29], [-6.71, -1.34, 9.1], [-8.05, -2.68, 11.0], [-6.71, -1.34, 12.89], [-8.03, -2.69, 14.77], [-6.69, -1.34, 16.68], [-8.02, -2.69, 19.0], [-5.36, 2.68, 7.29], [-6.71, 1.34, 9.1], [-8.05, -0.0, 11.0], [-6.71, 1.34, 12.89], [-8.04, 0.01, 14.78], [-6.72, 1.35, 16.68], [-8.03, -0.03, 18.66], [-13.41, -0.0, 7.29], [-6.71, 4.02, 9.1], [-8.05, 2.68, 11.0], [-6.71, 4.02, 12.89], [-8.06, 2.69, 14.78], [-6.68, 4.01, 16.66], [-7.97, 2.78, 18.63], [-2.68, -0.0, 7.29], [-4.02, -1.34, 9.1], [-5.37, -2.68, 11.0], [-4.02, -1.34, 12.89], [-5.36, -2.7, 14.79], [-4.05, -1.34, 16.65], [-5.41, -2.72, 18.65], [-10.73, -2.69, 7.29], [-4.02, 1.34, 9.1], [-5.37, -0.0, 11.0], [-4.02, 1.34, 12.89], [-5.38, -0.01, 14.77], [-4.11, 1.33, 16.62], [-5.41, 0.03, 18.7], [-10.73, -0.0, 7.29], [-4.02, 4.02, 9.1], [-5.37, 2.68, 11.0], [-12.07, -1.34, 12.89], [-5.38, 2.68, 14.76], [-4.08, 4.02, 16.64], [-5.39, 2.68, 18.76], [-8.04, -2.69, 7.29], [-1.34, 1.34, 9.1], [-2.68, -0.0, 11.0], [-1.34, 1.34, 12.89], [-2.68, 0.0, 14.8], [-9.32, -4.06, 16.65], [-2.74, 0.02, 18.43], [-8.04, -0.0, 7.29], [-9.39, -1.34, 9.1], [-10.73, -2.68, 11.0], [-9.39, -1.34, 12.89], [-10.72, -2.69, 14.81], [-9.26, -1.36, 16.62], [-2.67, 2.64, 18.31], [-5.36, -2.69, 7.29], [-6.71, -4.03, 9.1], [-13.41, -0.0, 11.0], [-6.71, -4.02, 12.89], [-13.41, -0.01, 14.76], [-6.76, -4.02, 16.66], [-0.1, -0.03, 18.9], [-7.87, -0.63, 31.05], [-6.69, -2.87, 31.15], [-9.9, -1.96, 30.22], [-11.22, 0.34, 30.01], [-7.61, -2.62, 28.71], [-8.91, -0.33, 28.68], [-12.03, 0.56, 27.61], [-10.73, -1.73, 27.57], [-8.06, -0.58, 26.27], [-6.76, -2.87, 26.2], [-9.89, -1.98, 25.15], [-11.21, 0.32, 25.08], [-7.57, -2.53, 23.78], [-8.95, -0.33, 23.75], [-12.14, 0.63, 22.73], [-10.8, -1.67, 22.52], [-8.06, -0.51, 21.42], [-6.55, -2.48, 20.92], [-9.88, -1.57, 20.07], [-11.58, 0.52, 20.34], [-8.76, -4.21, 31.05], [-4.9, 4.29, 31.15], [-2.75, -0.17, 30.22], [-4.07, 2.13, 30.01], [-5.82, 4.54, 28.71], [-1.76, 1.46, 28.68], [-4.87, 2.35, 27.61], [-3.58, 0.06, 27.57], [-8.96, -4.15, 26.27], [-4.97, 4.28, 26.2], [-2.73, -0.19, 25.15], [-4.04, 2.1, 25.06], [-5.83, 4.48, 23.74], [-1.69, 1.49, 23.7], [-4.87, 2.27, 22.63], [-3.45, 0.06, 22.62], [-8.82, -3.68, 21.28], [-5.05, 3.93, 20.85], [-1.89, -0.42, 20.54], [-3.63, 1.7, 20.25], [-6.97, 2.94, 31.05], [-5.8, 0.71, 31.15], [-9.01, 1.61, 30.22], [-4.96, -1.45, 30.01], [-6.72, 0.96, 28.71], [-8.02, 3.25, 28.68], [-5.77, -1.23, 27.61], [-9.84, 1.85, 27.57], [-7.17, 3.0, 26.27], [-5.87, 0.71, 26.2], [-9.0, 1.6, 25.15], [-4.9, -1.48, 25.1], [-6.7, 0.9, 23.77], [-8.0, 3.2, 23.69], [-5.65, -1.22, 22.68], [-9.86, 1.79, 22.57], [-7.24, 2.56, 21.27], [-5.75, 0.54, 21.05], [-9.21, 1.39, 20.04], [-4.22, -1.39, 20.32]], "largest_force_eV_per_A": 0.031}, "run_times": ["structure search with the learned potential PET-MAD and D3 (130 atoms): 176 s on 16 vCPUs (AMD EPYC).", "r²SCAN+rVV10 relaxation of a slab in our DFT code, 3 runs (60 to 130 atoms): 24 to 227 s each on 16 vCPUs (AMD EPYC).", "r²SCAN+rVV10 single point of a slab in our DFT code, 3 runs (60 to 130 atoms): 23 to 250 s each on 16 vCPUs (AMD EPYC, Intel Xeon)."]}